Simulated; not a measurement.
{"formula": "Sr2Ti13O22", "space_group": "C2", "property": "magnetic ground state among collinear orders", "method": {"name": "r²SCAN+U (U = 1.4 eV on Ti)", "program": "dft", "known_error": "On oxides and halides with a U in our tests, it told rightly whether a magnet has a net moment or is an antiferromagnet in 158 of 184, missed measured ordered moments by 0.3 μB on average, and gave an order to 10 of 11 that really have none. Its competing phases and elements may have used any of our builds. Put on one zero, their energies agreed within 0.13 meV per atom in nine of ten, but about one magnetic run in fifty ended in another state."}, "notes": ["The moments are spins alone, and a site's is that within a sphere whose radius is about 0.4 of its atom's shortest bond.", "A label such as Ti12 counts that element's sites, in the structure's order.", "A U can give moments to a compound with one d electron that really has none, as it does the metal SrVO₃, and VO₂, whose ions really pair.", "With a U, an order of the d orbitals can distort a crystal far more than it really does."], "caution": "Some of these results are doubtful; see the notes after them.", "structure": {"cell": {"a": 11.66, "b": 10.222, "c": 14.093, "beta": 90.14}, "sites": [["Sr", "4c", 0.2451, 0, 0.3409], ["Sr", "4c", 0.2455, 0.3318, 0.1583], ["Ti", "4c", 0.0004, 0.982, 0.0979], ["Ti", "4c", 0.0006, 0.3495, 0.5987], ["Ti", "4c", 0.0037, 0.4798, 0.9007], ["Ti", "4c", 0.004, 0.8536, 0.5988], ["Ti", "4c", 0.0059, 0.1682, 0.2522], ["Ti", "4c", 0.0182, 0.6679, 0.7491], ["Ti", "4c", 0.1191, 0.0987, 0.5688], ["Ti", "4c", 0.1189, 0.2338, 0.93], ["Ti", "4c", 0.1194, 0.7338, 0.0682], ["Ti", "4c", 0.1202, 0.6012, 0.4314], ["Ti", "4c", 0.2476, 0.5007, 0.9164], ["Ti", "4c", 0.2476, 0.6662, 0.2497], ["Ti", "4c", 0.2497, 0.3335, 0.4163], ["O", "2a", 0, 0.1388, 0], ["O", "2a", 0, 0.6245, 0], ["O", "2b", 0, 0.1957, 0.5], ["O", "2b", 0, 0.7082, 0.5], ["O", "4c", 0.004, 0.5291, 0.6552], ["O", "4c", 0.0061, 0.3123, 0.1592], ["O", "4c", 0.0061, 0.803, 0.8461], ["O", "4c", 0.0074, 0.0225, 0.3432], ["O", "4c", 0.1161, 0.7522, 0.3284], ["O", "4c", 0.1193, 0.4207, 0.4994], ["O", "4c", 0.1203, 0.9126, 0.0004], ["O", "4c", 0.121, 0.5827, 0.1731], ["O", "4c", 0.122, 0.0639, 0.1725], ["O", "4c", 0.1229, 0.4091, 0.0009], ["O", "4c", 0.1238, 0.0785, 0.8294], ["O", "4c", 0.1239, 0.9242, 0.4994], ["O", "4c", 0.1249, 0.2692, 0.3266], ["O", "4c", 0.1305, 0.5675, 0.8198], ["O", "4c", 0.1309, 0.2545, 0.6718], ["O", "4c", 0.1306, 0.7663, 0.6793], ["O", "4c", 0.2462, 0.0167, 0.6468], ["O", "4c", 0.2456, 0.6646, 0.9873], ["O", "4c", 0.2463, 0.6684, 0.5134], ["O", "4c", 0.2472, 0.3171, 0.8532]], "relaxed_in": "r²SCAN+U (U = 1.4 eV on Ti)", "starting_structure": "a guess, made by putting other elements into another crystal's structure, and relaxing or resizing it with learned potentials"}, "values": {"magnetic_order": "antiferromagnetic", "kind_of_order_is_decided_in_this_method": false, "net_moment_μB_per_formula_unit": 0.0, "site_moments_μB": {"Ti12": [0.68, -0.68], "Ti5": [0.52, -0.52], "Ti7": [0.63, -0.63], "Ti8": [0.63, -0.63], "Ti10": [0.61, -0.61], "Ti9": [0.64, -0.64], "Ti11": [0.59, -0.59], "Ti13": [0.58, -0.58], "Ti1": [0.52, -0.52], "Ti2": [0.61, -0.61], "Ti3": [0.56, -0.56], "Ti4": [0.53, -0.53], "O13": [0.04, -0.04]}, "list_of_orders": [{"order": "spins opposed in all of the Ti–Ti pairs at 2.81 Å, all at 2.84 Å, 1/3 at 2.86 Å, half at 3.74 Å, 5/6 at 3.77 Å, all at 3.86 Å, 3/5 at 5.25 Å and half at 5.27 Å", "energy_meV_per_magnetic_atom": -6.3}, {"order": "spins opposed in half of the Ti–Ti pairs at 2.81 Å, 3/4 at 2.84 Å, none at 2.86 Å, 3/4 at 3.74 Å, 7/12 at 3.77 Å, 3/8 at 3.86 Å, 3/5 at 5.25 Å and 5/8 at 5.27 Å", "energy_meV_per_magnetic_atom": -6.2}, {"order": "spins opposed in all of the Ti–Ti pairs at 2.81 Å, all at 2.84 Å, 1/3 at 2.86 Å, half at 3.74 Å, 5/6 at 3.77 Å, all at 3.86 Å, 2/5 at 5.25 Å and half at 5.27 Å", "energy_meV_per_magnetic_atom": -6.1}, {"order": "spins opposed in all of the Ti–Ti pairs at 2.81 Å, all at 2.84 Å, 1/3 at 2.86 Å, none at 3.74 Å, 2/3 at 3.77 Å, none at 3.86 Å, 4/5 at 5.25 Å and half at 5.27 Å", "energy_meV_per_magnetic_atom": -5.8}, {"order": "spins opposed in 2/3 of the Ti–Ti pairs at 2.81 Å, all at 2.84 Å, none at 2.86 Å, none at 3.74 Å, none at 3.77 Å, all at 3.86 Å, 4/5 at 5.25 Å and all at 5.27 Å", "energy_meV_per_magnetic_atom": 0}]}, "ground_state": {"method": "r²SCAN+U", "program": "dft", "energy_above_hull_meV_per_atom": 5}, "notes_on_the_results": {"notes": ["By their coarse meshes of k-points, the list's energies can be several meV off.", "The crystal's structure is within 0.1 Å of space group C222_1.", "The crystal's relaxation began in space group C222_1 with 74 atoms in the primitive cell, and didn't keep that symmetry.", "The lowest calculated mixture of competing phases rests on the fitted energy of Ti, with which that metal's compounds are usually off by 0.1 eV for each of its atoms, and seldom by over 0.3. Alloys and other metal-rich compounds of Ti are left out in r²SCAN+U, and one of them might lower the mixture.", "The magnetic order is undecided, since the lowest states are too close to rank with confidence. One of them has a net moment of 1.0 μB per formula unit, and the values are for another. Spins are opposed in all of the Ti1–Ti1 pairs at 2.76 Å and in all of the Ti2–Ti2 pairs at 2.78 Å. The pairs that O bridges at over 140° are Ti–O–Ti at 3.84 to 4.14 Å (161 to 176°), half opposed; Ti–O–Ti at 4.03 Å (168°), all opposed; and Ti–O–Ti at 4.11 Å (167 to 177°), 1/3 opposed.", "This is the lowest state found from 78 collinear starts. The list's distances and energies, per magnetic atom, are from rougher runs with fewer k-points, on the structure relaxed from parallel spins. The order that ends lowest has all at 2.81 Å, half at 2.84 Å, all at 2.86 Å, all at 3.74 Å, 2/3 at 3.77 Å, half at 3.86 Å, all at 5.25 Å and 3/4 at 5.27 Å opposed. With the two compared states relaxed and with the full k-points, this state lies 27 meV per magnetic atom below the state that parallel spins led to. Some spins of a parallel start turned over by themselves, so there is no relaxed parallel state to compare with. The list leaves out further states, from −5.6 up. The atoms that count as magnetic here are 92% of the Ti.", "This order ends lower than any in the list, after a relaxation that shifts atoms by up to 0.13 Å.", "The electrons with a U may settle in several states, and this is the lowest that a search found in this cell. The orbitals with a U have less symmetry than the starting structure, and the atoms were free to follow."]}}